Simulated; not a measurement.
{"formula": "C13H9Cl2N5OS2", "space_group": "P-1", "property": "orbital make-up of the electronic states", "method": {"name": "r²SCAN+rVV10, with Löwdin's projections of the states", "program": "our DFT code", "known_error": "In our tests on 61 crystals, our DFT code and VASP agreed within 0.05 eV on a centre and 1 point on a share nine times in ten, but another choice of orbitals often changes a share by 10 to 60% of itself, and typically moves a centre by 0.1 eV, or by 0.3 for an early metal's d and 0.7 for a metal's p."}, "notes": ["Our DFT code projects the states on free atoms' orbitals, made orthogonal by Löwdin's method, and our own script averages over energy, so counts and shares are approximate.", "A shell's centre is the mean energy of the middle 80% of its filled states, over all its element's atoms, and its marks are the means around their 10% and 90% points. Its count includes its share of the bonds, so a formally empty shell has one too.", "What a shell has below the lowest energy that is counted, as in the 2s bands of N, O and F, is left out, so its count can be short.", "Energies are from the valence-band top, and states are counted down to −12 eV. A shell may have gaps between its marks, so its centre is a mean and needn't be a level. Weight in a distant band can pull a mark far out, and the centre too.", "The shares of the highest filled and the lowest empty state are means over any states that are degenerate with them. Those within 0.3 eV can differ, since a flatter band nearby can outweigh that state.", "The rest of the states lies in shells that aren't named, such as most elements' outer s, or in no orbital, as between the atoms.", "The remaining notes are on the crystal's structure and ground state.", "In a crystal of molecules, the gap in r²SCAN+rVV10 was typically 35 to 45% narrower than by G₀W₀ in our tests."], "structure": {"cell": {"a": 7.01, "b": 11.388, "c": 11.369, "alpha": 115.74, "beta": 96.7, "gamma": 105.89}, "sites": [["C", "2i", -0.0155, 0.1364, 0.2183], ["C", "2i", 0.0886, 0.3832, 0.7227], ["C", "2i", 0.119, 0.3806, 0.8443], ["C", "2i", 0.1243, 0.0613, 0.2287], ["C", "2i", 0.144, 0.3291, 0.1669], ["C", "2i", 0.1863, 0.5018, 0.7143], ["C", "2i", 0.2527, 0.5004, 0.9596], ["C", "2i", 0.3015, 0.4866, 0.3671], ["C", "2i", 0.3205, 0.6202, 0.8312], ["C", "2i", 0.3584, 0.6219, 0.956], ["C", "2i", 0.3703, 0.9718, 0.2835], ["C", "2i", 0.4809, 0.7519, 0.2155], ["C", "2i", 0.4881, 0.2573, 0.9186], ["H", "2i", 0.0409, 0.2867, 0.8483], ["H", "2i", 0.1144, 0.8603, 0.7139], ["H", "2i", 0.1107, 0.9194, 0.8861], ["H", "2i", 0.0832, 0.2647, 0.0582], ["H", "2i", 0.1592, 0.5012, 0.6184], ["H", "2i", 0.2787, 0.4983, 0.0546], ["H", "2i", 0.323, 0.6963, 0.2083], ["H", "2i", 0.3994, 0.5857, 0.4536], ["H", "2i", 0.4207, 0.2935, 0.7505], ["O", "2i", 0.3385, 0.1743, 0.9202], ["N", "2i", 0.1005, 0.2788, 0.2515], ["N", "2i", 0.1268, 0.9517, 0.125], ["N", "2i", 0.2023, 0.3786, 0.3813], ["N", "2i", 0.266, 0.8997, 0.1551], ["N", "2i", 0.2701, 0.4617, 0.237], ["S", "2i", 0.2992, 0.1109, 0.3783], ["S", "2i", 0.4405, 0.0705, 0.6496], ["Cl", "2i", 0.0768, 0.7664, 0.4225], ["Cl", "2i", 0.4309, 0.7667, 0.816]], "relaxed_in": "r²SCAN+rVV10", "starting_structure": "a measured one from the Crystallography Open Database"}, "values": {"filled_shells": {"C 2p": {"electrons_per_atom": 2.6, "centre_eV": -5.15, "lower_mark_eV": -9.4, "upper_mark_eV": -1.1}, "H 1s": {"electrons_per_atom": 0.7, "centre_eV": -5.85, "lower_mark_eV": -9.6, "upper_mark_eV": -3.3}, "O 2p": {"electrons_per_atom": 4.5, "centre_eV": -3.27, "lower_mark_eV": -6.6, "upper_mark_eV": -0.4}, "N 2p": {"electrons_per_atom": 3.4, "centre_eV": -3.95, "lower_mark_eV": -9.8, "upper_mark_eV": -1.0}, "S 3p": {"electrons_per_atom": 3.8, "centre_eV": -3.32, "lower_mark_eV": -7.5, "upper_mark_eV": -0.3}, "Cl 3p": {"electrons_per_atom": 5.1, "centre_eV": -3.14, "lower_mark_eV": -6.5, "upper_mark_eV": -1.2}}, "shares_within_0.3_eV_of_the_valence_band_top_percent": {"S 3p": 48, "C 2p": 19, "N 2p": 16, "O 2p": 9, "Cl 3p": 2, "H 1s": 2, "the rest": 3}, "shares_within_0.3_eV_of_the_conduction_band_bottom_percent": {"C 2p": 68, "O 2p": 18, "Cl 3p": 4, "S 3p": 2, "H 1s": 2, "N 2p": 1, "the rest": 5}, "shares_of_the_highest_filled_state_percent": {"S 3p": 49, "C 2p": 19, "N 2p": 15, "O 2p": 11, "H 1s": 2, "Cl 3p": 2, "the rest": 3}, "shares_of_the_lowest_empty_state_percent": {"C 2p": 68, "O 2p": 18, "Cl 3p": 4, "S 3p": 2, "H 1s": 2, "N 2p": 1, "the rest": 5}}, "ground_state": {"method": "r²SCAN+rVV10", "program": "our DFT code", "energy_above_hull_meV_per_atom": 358, "magnetic_order": "none"}, "notes_on_the_results": {"notes": ["The remaining notes are on the crystal's structure and ground state.", "Its volume ends 6% smaller than in the measured structure from which it began. The calculation leaves out thermal and zero-point expansion."]}, "run_times": {"this_property": ["Our DFT code, r²SCAN+rVV10 single point with density of states (64 atoms, 36 k-points, 324-point k-mesh for the density of states): 6.1 min on 16 vCPUs (Intel Xeon)."]}}